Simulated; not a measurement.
{"formula": "KBr", "space_group": "Fm-3m", "property": "the optical frequencies, with the atoms that move in each", "method": {"name": "lattice dynamics at Γ, starting from the crystal as relaxed in revPBE+D3", "program": "our DFT code", "run_in": "revPBE+D3", "as_run": ["Our DFT code calculated the vibrations at Γ by perturbation theory in revPBE+D3, for the relaxed crystal."], "in_general": "The harmonic frequencies at the zone centre of the primitive cell are calculated in the ground state's own method and magnetic order, for a metal or an insulator. They leave out the longitudinal shift, anharmonicity and the rest of the zone, so they can't show that a crystal is stable. Against 15 or more crystals' measurements, r²SCAN's and HSE06's highest frequency was typically 2 or 3% off, more if soft. Our DFT code gives the force constants, or VASP the forces on displaced atoms, from which our own scripts take them. The scripts impose the crystal's symmetry and the acoustic sum rule, and find the modes."}, "notes": ["Our DFT code calculated the vibrations at Γ by perturbation theory in revPBE+D3, for the relaxed crystal."], "values": {"lowest_optical_vibration_at_Γ_in_cm⁻¹": 114, "highest_vibration_at_Γ_without_the_longitudinal_shift_in_cm⁻¹": 114}, "structure": {"cell": {"a": 6.614}, "sites": [["K", "4a", 0, 0, 0], ["Br", "4b", 0.5, 0.5, 0.5]], "relaxed_in": "revPBE+D3", "starting_structure": "a measured one from the Crystallography Open Database"}, "notes_on_the_results": {"notes": ["Optical vibrations at Γ in cm⁻¹: 114 (×3). Its kinetic energy is 67% K and 33% Br. In a polar crystal these are the transverse frequencies.", "Each element's frequency in cm⁻¹, if one of its atoms moved in every primitive cell, all in step, with the other atoms held, as a root mean square over sites and directions: K 94 and Br 65. The root mean square of all the frequencies at Γ, with the three acoustic ones as zero, is 81 cm⁻¹."]}, "run_times": {"this_calculation": ["Our DFT code, revPBE+D3 DFPT Γ-point phonons with their ground state (2 atoms, 5×5×5 k-mesh): 5 s on 4 vCPUs (Intel Xeon)."]}}